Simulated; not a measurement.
{"formula": "MgAu8In2", "space_group": "Immm", "property": "plasma frequency and Fermi velocity", "method": {"name": "r²SCAN", "program": "The DFT code and BoltzTraP2 26.3.1", "known_error": "In our tests on 28 metals, its plasma frequencies missed the measured ones by 13% in the median and were mostly too high, most of all in the magnets Fe and FeSn, at 1.7 and 2.6 times the measured."}, "notes": ["BoltzTraP2 interpolated the bands from 8685 irreducible k-points. The sums over the Fermi surface are at 300 K, without spin–orbit coupling. The plasma frequency is Drude's, unscreened. All electrons are taken to have one mean free path λ, which isn't calculated. Correlations that make electrons heavier are left out."], "structure": {"cell": {"a": 3.983, "b": 8.535, "c": 12.232}, "sites": [["Mg", "2a", 0, 0, 0], ["Au", "4h", 0, 0.2619, 0.5], ["Au", "4j", 0.5, 0, 0.172], ["Au", "8l", 0, 0.2533, 0.1634], ["In", "4i", 0, 0, 0.3576]], "relaxed_in": "r²SCAN", "starting_structure": "a calculated one from the Alexandria database"}, "values": {"plasma_frequency_eV": 6.57, "rms_fermi_velocity_1e5_m_per_s": 9.97, "resistivity_times_mean_free_path_1e-16_ohm_m2": 11.9, "lowest_plasma_frequency_eV": 5.97, "highest_plasma_frequency_eV": 7.05, "resistivity_times_mean_free_path_along_best_axis_1e-16_ohm_m2": 11.0, "resistivity_times_mean_free_path_along_worst_axis_1e-16_ohm_m2": 13.3}, "ground_state": {"method": "r²SCAN", "program": "dft", "energy_above_hull_meV_per_atom": 13, "magnetic_order": "none"}, "notes_on_the_results": {"notes": ["The plasma frequency is 7.05 eV along b, 6.65 along a and 5.97 along c, with a root mean square of 6.57. On their own k-mesh, these sums have 0.31 states per eV and atom at the Fermi level.", "The resistivity times λ is 11.0 × 10⁻¹⁶ Ω m² along b, 11.7 along a and 13.3 along c, with a harmonic mean of 11.9."]}, "run_times": {"this_property": ["r²SCAN single point with band energies, 24 runs (11 atoms, 288 k-points): from 16 s (bands at 76 k-points) to 98 s (bands at 869 k-points) on 16 vCPUs, summing to 14 min.", "BoltzTraP2, band interpolation and Boltzmann transport, 4 runs (11 atoms, 6 bands): from 11 s (76 irreducible k-points) to 18 s (1,151 irreducible k-points) on 4 vCPUs (AMD EPYC), summing to 52 s.", "BoltzTraP2, band interpolation and Boltzmann transport, 2 runs (11 atoms, 6 bands): 43 s (3,194 irreducible k-points) and 4.5 min (8,685 irreducible k-points) on 32 vCPUs.", "Together these used 6.7 vCPU-hours."]}}